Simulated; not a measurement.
{"formula": "Sc5Mg2", "space_group": "I4/mmm", "property": "plasma frequency and Fermi velocity", "method": {"name": "r²SCAN", "program": "The DFT code and BoltzTraP2 26.3.1", "known_error": "In our tests on 28 metals, its plasma frequencies missed the measured ones by 13% in the median and were mostly too high, most of all in the magnets Fe and FeSn, at 1.7 and 2.6 times the measured."}, "notes": ["BoltzTraP2 interpolated the bands from 289 irreducible k-points. The sums over the Fermi surface are at 300 K, without spin–orbit coupling. The plasma frequency is Drude's, unscreened. All electrons are taken to have one mean free path λ, which isn't calculated. Correlations that make electrons heavier are left out.", "These are the figures of the magnetic order that is given, and can change much with that order.", "The remaining notes are on the crystal's structure and ground state.", "r²SCAN can give a metal moments that are too large, or that the real one lacks, and can choose the wrong order."], "caution": "The crystal's structure or ground state is in some doubt; see the notes after the results.", "values": {"plasma_frequency_eV": 2.22, "rms_fermi_velocity_1e5_m_per_s": 3.35, "resistivity_times_mean_free_path_1e-16_ohm_m2": 38.6, "lowest_plasma_frequency_eV": 0.73, "highest_plasma_frequency_eV": 2.67, "resistivity_times_mean_free_path_along_best_axis_1e-16_ohm_m2": 27.4, "resistivity_times_mean_free_path_along_worst_axis_1e-16_ohm_m2": 205, "spin_polarisation_of_current_percent": -9}, "structure": {"cell": {"a": 3.305, "c": 31.287}, "sites": [["Sc", "2a", 0, 0, 0], ["Sc", "4e", 0, 0, 0.1454], ["Sc", "4e", 0, 0, 0.4263], ["Mg", "4e", 0, 0, 0.2827]], "relaxed_in": "r²SCAN", "starting_structure": "a calculated one from the Alexandria database"}, "ground_state": {"method": "r²SCAN", "program": "dft", "energy_above_hull_meV_per_atom": 29, "magnetic_order": "ferrimagnetic"}, "notes_on_the_results": {"notes": ["The plasma frequency is 2.67 eV in the ab plane and 0.73 along c, with a root mean square of 2.22.", "The resistivity times λ is 27.4 × 10⁻¹⁶ Ω m² in the ab plane and 205 along c, with a harmonic mean of 38.6.", "The mean plasma frequency is 1.49 eV for the majority spin and 1.64 eV for the minority spin, which add in squares. In these sums the two spins have 0.23 and 0.18 states per eV and atom, with root-mean-square velocities of 3.00 and 3.74 × 10⁵ m/s. With one relaxation time, the current's spin polarisation is 9%, in favour of the minority spin.", "The remaining notes are on the crystal's structure and ground state.", "The crystal's relaxation moved far from the starting structure.", "In its magnetic order, a distortion shifts atoms by up to 0.07 Å, which is averaged out in the structure that is given."]}, "run_times": {"this_property": ["r²SCAN single point with band energies, 5 runs (7 atoms, 512 k-points, spin-polarised): from 20 s (bands at 51 k-points) to 33 s (bands at 320 k-points) on 16 vCPUs (AMD EPYC), summing to 2.0 min.", "BoltzTraP2, band interpolation and Boltzmann transport, 3 runs (7 atoms, 14 bands): from 6 s (132 irreducible k-points) to 9 s (289 irreducible k-points) on 4 vCPUs (AMD EPYC), summing to 22 s.", "Together these used 34 vCPU-minutes."]}}